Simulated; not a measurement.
{"formula": "TmIr", "space_group": "Pm-3m", "property": "orbital make-up of the electronic states", "method": {"name": "r²SCAN, with Löwdin's projections of the states", "program": "our DFT code", "known_error": "In our tests on 61 crystals, our DFT code and VASP agreed within 0.05 eV on a centre and 1 point on a share nine times in ten, but another choice of orbitals often changes a share by 10 to 60% of itself, and typically moves a centre by 0.1 eV, or by 0.3 for an early metal's d and 0.7 for a metal's p."}, "notes": ["Our DFT code projects the states on free atoms' orbitals, made orthogonal by Löwdin's method, and our own script averages over energy, so counts and shares are approximate.", "A shell's centre is the mean energy of the middle 80% of its filled states, over all its element's atoms, and its marks are the means around their 10% and 90% points. Its count includes its share of the bonds, so a formally empty shell has one too.", "Energies are from the Fermi level, and states are counted down to −12 eV, or −17 for Tm 5d. A shell may have gaps between its marks, so its centre is a mean and needn't be a level. Weight in a distant band can pull a mark far out, and the centre too.", "Densities of states are of both spins, and are converged to about 5%, except beside narrow peaks and in dips. Those at the Fermi level are averaged over about 0.1 eV, so beside a steep edge they take in its tail.", "The rest of the states lies in shells that aren't named, such as most elements' outer s, or in no orbital, as between the atoms. Most metals' empty p shells aren't projected on, so their neighbours' counts and shares take in part of that weight.", "The d shell of Tm is wide enough to take in part of the neighbours' states, so its weight in the filled states and at the Fermi level can be too high.", "These states are calculated without spin–orbit coupling, which would split Ir 5d.", "The remaining notes are on the crystal's structure and ground state.", "Tm is calculated as trivalent, with its 4f electrons held in the core, so their moment and levels are left out. Its PAW file is pslibrary's, regenerated with an added f projector that was set by agreement with VASP.", "The ground state's values with spin–orbit coupling are our DFT code's without it, plus the changes that VASP finds in r²SCAN, since our DFT code can't add it with our PAW files that hold 4f electrons in the core."], "caution": "The crystal's structure or ground state is in some doubt; see the notes after the results.", "values": {"filled_shells": {"Tm 5d": {"electrons_per_atom": 2.2, "centre_eV": -3.11, "lower_mark_eV": -4.8, "upper_mark_eV": -1.1}, "Ir 5d": {"electrons_per_atom": 8.1, "centre_eV": -2.79, "lower_mark_eV": -4.2, "upper_mark_eV": -1.6}}, "states_at_the_fermi_level_per_eV_per_atom": 0.34, "mean_states_per_eV_per_atom_in_ranges_from_the_fermi_level": {"−1.5 to 0 eV": 0.37, "−0.3 to 0 eV": 0.23, "0 to 0.3 eV": null, "0 to 1.5 eV": 0.51}, "shares_at_the_fermi_level_percent": {"Ir 5d": 65, "Tm 5d": 19, "the rest": 16}, "states_at_the_fermi_level_per_eV_per_atom_of_its_element": {"Tm 5d": 0.13, "Ir 5d": 0.44}}, "structure": {"cell": {"a": 3.353}, "sites": [["Tm", "1a", 0, 0, 0], ["Ir", "1b", 0.5, 0.5, 0.5]], "relaxed_in": "r²SCAN", "starting_structure": "a measured one from the Crystallography Open Database"}, "ground_state": {"method": "r²SCAN", "program": "our DFT code", "energy_above_hull_meV_per_atom": 0, "magnetic_order_without_4f_moments": "ferromagnetic", "kind_of_order_is_decided_in_this_method": false}, "notes_on_the_results": {"notes": ["No value is given for the mean density of states from 0 to 0.3 eV, since the k-mesh may be too coarse for it.", "Within 1.5 eV of the Fermi level the density of states, per eV and atom and averaged over about 0.1 eV, is highest (0.69) at the lower end of that range. Within 1.5 eV of the Fermi level it is lowest (0.23) at −0.20 eV.", "The remaining notes are on the crystal's structure and ground state.", "The magnetic order is undecided, since the lowest states are too close to rank with confidence. DFT often gives a metal weak moments, outside its 4f shells, that the real one lacks, so this one's may not be real."]}, "run_times": {"this_property": ["Our DFT code, r²SCAN single point with density of states, 3 runs (2 atoms, 20×20×20 k-mesh for the density of states, spin-polarised): from 12 s to 13 s (both of those: 11×11×11 k-mesh) on 4 vCPUs (AMD EPYC), summing to 37 s."]}}